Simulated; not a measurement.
{"formula": "MnNi2Zn", "space_group": "Fm-3m", "property": "magnetic moments under pressure", "method": {"name": "r²SCAN, from cells of slightly less and more volume with the shape and atoms relaxed, at 0 K", "program": "dft", "known_error": "In our tests of r²SCAN on three strongly magnetic metals, the net moment's fall with pressure was within 12% of the measured one in two of them, but three times too small in YFe₂, and in 29 crystals whose d ln m/d ln V was 1 or more, another meta-GGA found no magnetic order in half, and typically differed by a factor of two in the rest."}, "notes": ["The remaining notes are on the crystal's structure and ground state.", "r²SCAN can give a metal moments that are too large, or that the real one lacks, and can choose the wrong order."], "caution": "The crystal's structure or ground state is in some doubt; see the notes after the results.", "values": {"log_moment_slope_with_log_volume": 0.42, "hydrostatic_bulk_modulus_GPa": 162}, "structure": {"cell": {"a": 5.751}, "sites": [["Mn", "4a", 0, 0, 0], ["Ni", "8c", 0.25, 0.25, 0.25], ["Zn", "4b", 0.5, 0.5, 0.5]], "relaxed_in": "r²SCAN", "starting_structure": "a calculated one from the Open Quantum Materials Database"}, "ground_state": {"method": "r²SCAN", "program": "dft", "energy_above_hull_meV_per_atom": 0, "magnetic_order": "ferromagnetic"}, "notes_on_the_results": {"notes": ["With 2% less and more volume (steps of 0.02 in ln V), and the shape and atoms relaxed, in the same magnetic order, the pressure changes by +3.39 and −3.08 GPa, which is a bulk modulus of 162 GPa.", "The integral of the spin density's size, which is 1.40 μB per atom, changes by −0.86% when squeezed and by +0.82% when stretched, so d ln m/d ln V is 0.42. The net moment changes by −0.028 and +0.025 μB per formula unit.", "The remaining notes are on the crystal's structure and ground state.", "The crystal's relaxation moved far from the starting structure.", "The crystal's relaxation began in space group I4/mmm with 4 atoms in the primitive cell, and ended within 0.03 Å of the higher symmetry of space group Fm-3m."]}, "run_times": {"this_property": ["r²SCAN relaxation in a fixed cell, 3 runs (4 atoms, 16×16×16 k-mesh, spin-polarised, 1 step): 10 to 13 s each on 16 vCPUs (Intel Xeon), summing to 35 s."]}}